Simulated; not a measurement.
{"formula": "La", "space_group": "P6_3/mmc", "property": "the elastic constants, and the bulk, shear and Young's moduli", "method": {"name": "small strains, starting from the crystal as relaxed in BLYP", "program": "our DFT code", "run_in": "BLYP", "as_run": ["Our DFT code strained the relaxed crystal, in BLYP."], "in_general": "The cell is strained slightly along each independent direction, its atoms are relaxed, and the elastic constants are read from the stresses, in the ground state's own method and magnetic order. The moduli are Hill's means for a dense polycrystal at 0 K. They say how a perfect crystal gives at first, and nothing of when it yields or breaks. Our DFT code, VASP or ABINIT gives the forces and stresses, and our own scripts fit the constants to them. Outside our DFT code they also relax the atoms, and they correct VASP's stress for its cutoff."}, "notes": ["Our DFT code strained the relaxed crystal, in BLYP."], "structure": {"cell": {"a": 3.859, "c": 12.392}, "sites": [["La", "2a", 0, 0, 0], ["La", "2c", "1/3", "2/3", 0.25]], "relaxed_in": "BLYP", "starting_structure": "a measured one from the Crystallography Open Database"}, "values": {"bulk_modulus_in_GPa": 25, "shear_modulus_in_GPa": 14, "Young's_modulus_in_GPa": 35}, "notes_on_the_results": {"notes": ["Elastic constants in GPa (atoms relaxed under strains of about 2%, x along a and y in the plane of a and b): C₁₁ = 44.3, C₁₂ = 17.3, C₁₃ = 14.2, C₃₃ = 46.5, C₄₄ = 12.5.", "A polycrystal, by Hill's mean: bulk modulus 25.2 GPa, shear modulus 13.6 GPa, Young's modulus 34.5 GPa, Poisson's ratio 0.27."]}, "run_times": {"this_calculation": ["Our DFT code, BLYP relaxation in a fixed cell for the elastic constants, 4 runs (4 atoms, 2,166 k-points): from 8 s (1 step) to 42 s (3 steps) on 16 vCPUs, summing to 92 s."]}}